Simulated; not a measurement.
{"formula": "BaSnTeO6", "space_group": "P-31c", "property": "band gap under pressure", "method": {"name": "r²SCAN, from cells of slightly less and more volume with the shape and atoms relaxed, at 0 K", "program": "dft", "known_error": "In our tests of r²SCAN on nine mostly stiff crystals without moments, the gap's dE/d ln V was on average 1.0 eV from the measured one and its dE/dP 7 meV per GPa, though a soft crystal's error per GPa can be many times that."}, "notes": ["The slopes leave out spin–orbit coupling, which can change them.", "The remaining notes are on the crystal's structure and ground state.", "The gap in r²SCAN is typically 20 to 30% too narrow, by our tests."], "values": {"gap_slope_with_pressure_meV_per_GPa": 52.7, "gap_slope_with_log_volume_eV": -4.55, "least_direct_gap_slope_with_log_volume_eV": -4.24, "hydrostatic_bulk_modulus_GPa": 86.2}, "structure": {"cell": {"a": 5.353, "c": 11.553}, "sites": [["Ba", "2b", 0, 0, 0], ["Sn", "2c", "1/3", "2/3", 0.25], ["Te", "2d", "2/3", "1/3", 0.25], ["O", "12i", 0.0185, 0.3924, 0.6536]], "relaxed_in": "r²SCAN", "starting_structure": "a calculated one from the Alexandria database"}, "ground_state": {"method": "r²SCAN", "program": "dft", "energy_above_hull_meV_per_atom": 0, "band_gap_eV": 3.54, "band_gap_with_spin_orbit_eV": 3.55, "magnetic_order": "none"}, "notes_on_the_results": {"notes": ["With 2% less and more volume (steps of 0.02 in ln V), and the shape and atoms relaxed, the pressure changes by +1.81 and −1.64 GPa, which is a bulk modulus of 86.2 GPa. Each 1% of volume changes a by 0.18% and c by 0.65%.", "The r²SCAN gap changes by +91 meV when squeezed and by −91 meV when stretched, so dE/d ln V is −4.55 eV and dE/dP is 52.7 meV per GPa.", "The least direct gap changes by +84 meV when squeezed and by −85 meV when stretched, so its dE/d ln V is −4.24 eV and its dE/dP is 49.1 meV per GPa."]}, "run_times": {"this_property": ["r²SCAN relaxation in a fixed cell, 5 runs (18 atoms, 196 k-points): from 8 s (2 steps) to 18 s (4 steps) on 16 vCPUs (AMD EPYC), summing to 60 s.", "r²SCAN single point with band energies, 3 runs (18 atoms, 48 k-points, bands at 32 k-points): 17 to 18 s each on 4 vCPUs (AMD EPYC), summing to 53 s.", "Together these used 20 vCPU-minutes."]}}